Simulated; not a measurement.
{"formula": "BaSrAuI", "space_group": "R3m", "property": "a calculation that gave no result", "of": {"calculation": "an absorption spectrum with spin–orbit coupling", "settings": {"gap": "HSE06", "wavelength": 589, "thickness": 500}}, "method": {"name": "an absorption spectrum with spin–orbit coupling, for the crystal as relaxed in r²SCAN+rVV10", "program": "dft"}, "notes": ["The remaining notes are on the crystal's structure and ground state.", "The ground state's two gaps alone don't show whether spin–orbit coupling has inverted the bands.", "With spin–orbit coupling a gap in r²SCAN+rVV10 is usually too narrow, unless the bands are inverted, so it needn't be nearer the real one than the gap without."], "caution": "The crystal's structure or ground state is in some doubt; see the notes after the results.", "structure": {"cell": {"a": 4.559, "c": 25.692}, "sites": [["Ba", "3a", 0, 0, 0], ["Sr", "3a", 0, 0, 0.1968], ["Au", "3a", 0, 0, 0.596], ["I", "3a", 0, 0, 0.4331]], "relaxed_in": "r²SCAN+rVV10", "starting_structure": "a calculated one from the Alexandria database"}, "ground_state": {"method": "r²SCAN+rVV10", "program": "dft", "energy_above_hull_meV_per_atom": 35, "magnetic_order": "none"}, "notes_on_the_results": {"notes": ["With spin–orbit coupling r²SCAN's bands have no gap, against 0.11 eV without it, and a metal's spectrum with the coupling hasn't been set up here.", "The remaining notes are on the crystal's structure and ground state.", "In r²SCAN+rVV10, a gap as narrow as this crystal's is often half the real one, or less."]}, "run_times": {"this_calculation": ["r²SCAN single point, 2 runs (4 atoms): 7 s (64 k-points) and 10 s (256 k-points) on 4 vCPUs (Intel Xeon).", "r²SCAN single point with band energies, 4 runs (4 atoms, 196 k-points): from 11 s (bands at 1 k-point) to 26 s (bands at 99 k-points) on 4 vCPUs (Intel Xeon), summing to 77 s.", "r²SCAN+SOC single point with band energies (4 atoms, 108 k-points, with a search for the band edges over many further k-points): 28 s on 16 vCPUs (Intel Xeon).", "Together these used 14 vCPU-minutes."]}}